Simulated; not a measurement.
{"formula": "TlVO3", "space_group": "Pbcm", "property": "relaxed structure and formation energy", "method": {"name": "r²SCAN", "program": "our DFT code", "known_error": "On oxides and halides in our tests, it missed measured formation enthalpies by 0.07 eV per atom and volumes by 1% on average. Its competing phases and elements may have used one too. Put on one zero, their energies agreed within 0.13 meV per atom in nine of ten, but about one magnetic run in fifty ended in another state."}, "notes": ["The values with spin–orbit coupling rest on a further run, with no atom moved. All the others leave it out. In our tests on six compounds, our DFT code and VASP differed by 0.01 eV per atom on average in the coupling's effect on the formation energy.", "The hull is built from a list of measured and predicted phases of these elements, in the same method. Most of those were relaxed by a learned potential and then loosely by DFT, which in a few left the potential's cell as it was.", "In our tests the cohesive energies of 22 transition metals missed by 0.4 eV per atom on average, and a compound carries its elements' errors in proportion.", "Without spin–orbit coupling, which lowers free atoms of Tl, Pb, Bi and Po, the cohesive energy is too high.", "A label such as O1 counts that element's sites, in the structure's order.", "The formation energy is relative to hcp Tl, bcc V and O₂ molecules.", "Our list of phases has no other structure of this formula, so none was compared.", "In our tests on thirteen oxides of pentavalent V, the gap in r²SCAN was from 13% narrower than the measured one to 30% wider, and more often wider."], "caution": "Some of these results are doubtful; see the notes after them.", "structure": {"cell": {"a": 5.226, "b": 11.092, "c": 5.749}, "sites": [["Tl", "4d", 0.0662, 0.0968, 0.25], ["V", "4d", 0.4658, 0.8342, 0.25], ["O", "4c", 0.4255, 0.25, 0], ["O", "4d", 0.1507, 0.8445, 0.25], ["O", "4d", 0.4116, 0.4697, 0.25]], "relaxed_in": "r²SCAN", "before_relaxation": {"source": "a calculated one from the Materials Project", "space_group": "Pbcm", "cell": {"a": 5.153, "b": 11.162, "c": 5.771}, "sites": [["Tl", "4d", 0.0663, 0.0965, 0.25], ["V", "4d", 0.4628, 0.8339, 0.25], ["O", "4c", 0.4275, 0.25, 0], ["O", "4d", 0.1407, 0.8433, 0.25], ["O", "4d", 0.4147, 0.4705, 0.25]]}}, "values": {"formation_energy_eV_per_atom": -2.102, "energy_above_hull_meV_per_atom": 2, "cohesive_energy_eV_per_atom": 5.16, "band_gap_eV": 3.11, "gap_is_direct": false, "least_direct_gap_eV": 3.15, "density_g_per_cm3": 6.05, "volume_Å3_per_atom": 16.66, "magnetic_order": "none", "formation_energy_with_spin_orbit_eV_per_atom": -2.063, "band_gap_with_spin_orbit_eV": 3.07, "least_direct_gap_with_spin_orbit_eV": 3.13, "dimensions_of_bonding": 3, "is_polar": false, "nearest_neighbours_Å": {"V–O": 1.63, "Tl–O": 2.83}, "neighbours": {"Tl": "8 O at 2.83 to 3.16 Å [2 more O at 3.47 Å]", "V": "4 O (1 at 1.63, 1 at 1.65 and 2 at 1.81 Å) [VO₄ tetrahedron, uneven bonds]", "O1": "2 V at 1.81 Å (143° apart) and 2 Tl at 2.91 Å", "O2": "1 V at 1.65 Å and 4 Tl (1 at 2.83, 1 at 2.97 and 2 at 3.16 Å)", "O3": "1 V at 1.63 Å and 2 Tl at 2.87 and 3.07 Å"}, "shortest_distances_of_other_pairs_Å": {"V–V": 3.43, "Tl–V": 3.58, "Tl–Tl": 3.65}, "lowest_mixture_of_other_formulas": [{"formula": "Tl3V5O14", "space_group": "P31m", "share_of_atoms": 0.629, "formation_energy_eV_per_atom": -2.242, "structure_is_from": "the Materials Project"}, {"formula": "Tl4V2O7", "space_group": "P-3m1", "share_of_atoms": 0.371, "formation_energy_eV_per_atom": -1.869, "structure_is_from": "the Materials Project"}], "energy_above_that_mixture_meV_per_atom": 2}, "measured": ["Measured: density 6.09 g/cm³ (290 K)."], "notes_on_the_results": {"notes": ["DFT reaches this structure both by itself and after a learned potential has taken the relaxation's first steps. No distortion of lower symmetry was looked for, except any that an order of spins or orbitals brings, so the crystal may be unstable against one.", "In a separate calculation of its elastic constants at 0 K, a strain lowered the structure's energy, so it came out mechanically unstable. These values are for it undistorted.", "Through its 8 O, Tl shares faces with 2 Tl, edges with 2 Tl and 2 V, and corners with 6 Tl and 6 V. Through its 4 O, V shares edges with 2 Tl, and corners with 6 Tl and 2 V (V–O–V 143°).", "The relaxed crystal is itself among the listed phases, one from the Materials Project, and the Materials Project or the COD lists a sample in its space group.", "No moments survive from a start with parallel spins.", "The band gap is indirect, from a point near k = (0, 0.17, 0) to the zone-boundary point k = (0.5, 0, 0). The least direct gap lies at a point near k = (0, 0.17, 0). Here k is in the reciprocal axes of the conventional cell."]}, "run_times": {"relaxation_and_ground_state": ["Our DFT code, r²SCAN single point, 3 runs (20 atoms): from 8 s (18 k-points) to 24 s (24 k-points, spin-polarised) on 4 vCPUs (AMD EPYC), summing to 55 s.", "Our DFT code, r²SCAN relaxation, 4 runs (20 atoms): from 14 s (24 k-points, 2 steps) to 41 s (24 k-points, 12 steps) on 4 vCPUs (AMD EPYC), summing to 95 s.", "Our DFT code, r²SCAN relaxation (20 atoms, 120 k-points, 2 steps): 11 s on 16 vCPUs (AMD EPYC).", "Our DFT code, r²SCAN single point with band energies, 2 runs (20 atoms, 24 k-points): 10 s (bands at 70 k-points) and 10 s (bands at 57 k-points) on 16 vCPUs (AMD EPYC).", "Our DFT code, r²SCAN single point with band energies, 2 runs (20 atoms, 24 k-points): 10 s (bands at 5 k-points) and 18 s (bands at 23 k-points) on 4 vCPUs (AMD EPYC).", "Our DFT code, r²SCAN+SOC single point with band energies (20 atoms, 18 k-points, bands at 14 k-points): 12 s on 16 vCPUs (AMD EPYC).", "Together these used 23 vCPU-minutes."]}}